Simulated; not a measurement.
{"formula": "LaPd2", "space_group": "P6/mmm", "property": "electric field gradients and quadrupole couplings", "method": {"name": "r²SCAN", "program": "our DFT code", "known_error": "In our tests on 74 crystals, 83 quadrupole couplings of various elements lay typically 10% from the measured ones, and within 25% four times in five, though small ones can be far off."}, "notes": ["The gradients are for atoms at rest. Vzz is the tensor's principal value of largest size. A coupling is the size of eQVzz/h, for the isotope's tabulated quadrupole moment Q (Stone, IAEA, INDC(NDS)-0833, 2021).", "The gradient at Pd is what is left of large parts that cancel. In our repeats of gradients over 0.3 × 10²¹ V/m² that passed our other checks, our DFT code's and VASP's sizes differed by over a quarter at 3 of 36 sites of Pd and 12 of 55 of Pt."], "caution": "Some of these results are doubtful; see the notes after them.", "values": {"sites": {"La": {"Vzz_1e21_V_per_m2": -0.47, "asymmetry": 0.0, "Vzz_axis": "along c", "isotope": "139La", "quadrupole_coupling_size_MHz": 2.35, "highest_NQR_line_MHz": 0.503}, "Pd": {"Vzz_1e21_V_per_m2": 8.17, "asymmetry": 0.0, "isotope": "105Pd", "quadrupole_coupling_size_MHz": 130, "highest_NQR_line_MHz": 39.1}}}, "structure": {"cell": {"a": 4.519, "c": 3.828}, "sites": [["La", "1a", 0, 0, 0], ["Pd", "2d", "1/3", "2/3", 0.5]], "relaxed_in": "r²SCAN", "starting_structure": "a guess, made by putting other elements into a known structure and scaling its cell"}, "ground_state": {"method": "r²SCAN", "program": "our DFT code", "energy_above_hull_meV_per_atom": 85, "magnetic_order": "none"}, "notes_on_the_results": {"notes": ["At La, a coarser mesh of k-points changes the gradient by 5%.", "At Pd, a coarser mesh of k-points may change the gradient by up to a quarter, or by 0.04 × 10²¹ V/m² where it is small.", "The remaining notes are on the crystal's structure and ground state.", "The crystal's relaxation moved far from the starting structure.", "Another structure of this formula, one from Alexandria in space group Cmcm, lies 63 meV per atom below the crystal."]}, "run_times": {"this_property": ["Our DFT code, r²SCAN single point with electric field gradients (3 atoms, 18,125 k-points): 12 s on 16 vCPUs (Intel Xeon).", "Our DFT code, r²SCAN single point with electric field gradients (3 atoms, 6,804 k-points): 49 s on 4 vCPUs (Intel Xeon).", "Together these used 6.5 vCPU-minutes."]}}